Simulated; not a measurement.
{"formula": "HfTiO4", "space_group": "I4_1/a", "property": "spin–orbit splittings at the band edges", "method": {"name": "r²SCAN with spin–orbit coupling", "program": "dft", "known_error": "In our tests on 11 semiconductors with no atom heavier than tellurium, r²SCAN's split-off energies were typically 5% under the measured ones (in Carrier and Wei, arXiv:cond-mat/0403409), while its gaps are usually too narrow, and its spin splittings have had only one test against measurement (Sakano et al., arXiv:1205.3005)."}, "notes": ["The bands, and so the gap, were made self-consistent with spin–orbit coupling, with no atom moved.", "The crystal has an inversion, which with time reversal keeps every level twofold, so no band's spins are split.", "Coordinates of k are in the reciprocal axes of the conventional cell.", "The remaining notes are on the crystal's structure and ground state.", "In a wide-gap oxide of Ti, V, Nb, Ta, Mo or W, the gap in r²SCAN is typically 0 to 15% below the measured edge of absorption, by our tests."], "values": {"r²SCAN_gap_without_the_coupling_eV": 3.7, "r²SCAN_gap_with_the_coupling_eV": 3.7, "valence_top_at": "zone-boundary point k = (0, 0, 1)", "conduction_bottom_at": "near k = (0.47, 0.53, 0.02)", "valence_spin_splitting_meV": 0, "valence_spin_splitting_coefficient_α_eV_Å": 0, "conduction_spin_splitting_meV": 0, "conduction_spin_splitting_coefficient_α_eV_Å": 0}, "measured": ["Measured on HfTiO4 (orthorhombic, Pbcn): optical gap 3.42 eV (film, annealed, indirect allowed transition, XPS Hf:Ti 0.38:0.62, optical absorption).", "Measured on HfTiO4 (orthorhombic, Pbcn): optical gap 3.42 eV (nanostructure, nanocrystalline sputtered film, allowed indirect transition, optical transmission)."], "structure": {"origin_choice": 2, "cell": {"a": 4.944, "c": 10.421}, "sites": [["Hf", "4a", 0, 0.25, 0.125], ["Ti", "4b", 0, 0.25, 0.625], ["O", "16f", 0.1862, 0.0172, 0.2885]], "relaxed_in": "r²SCAN", "starting_structure": "a calculated one from the Alexandria database"}, "ground_state": {"method": "r²SCAN", "program": "dft", "energy_above_hull_meV_per_atom": 19, "magnetic_order": "none"}, "notes_on_the_results": {"notes": ["Without the coupling, neither edge is a threefold level that lies clear of the other bands, so no split-off energy is given."]}, "run_times": {"this_property": ["r²SCAN+SOC single point with band energies (12 atoms, 75 k-points, with a search for the band edges over many further k-points): 11 s on 16 vCPUs (AMD EPYC)."]}}